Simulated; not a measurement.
{"formula": "Sr2ScUS6", "space_group": "P2_1/c", "property": "orbital make-up of the electronic states", "method": {"name": "r²SCAN, with Löwdin's projections of the states", "program": "our DFT code", "known_error": "In our tests on 61 crystals, our DFT code and VASP agreed within 0.05 eV on a centre and 1 point on a share nine times in ten, but another choice of orbitals often changes a share by 10 to 60% of itself, and typically moves a centre by 0.1 eV, or by 0.3 for an early metal's d and 0.7 for a metal's p."}, "notes": ["Our DFT code projects the states on free atoms' orbitals, made orthogonal by Löwdin's method, and our own script averages over energy, so counts and shares are approximate.", "A shell's centre is the mean energy of the middle 80% of its filled states, over all its element's atoms, and its marks are the means around their 10% and 90% points. Its count includes its share of the bonds, so a formally empty shell has one too.", "In reality the 5f states of U are much changed by spin–orbit coupling and by correlation, which are left out, so their figures are only a rough guide.", "The shares of the highest filled and the lowest empty state are means over any states that are degenerate with them. Those within 0.3 eV can differ, since a flatter band nearby can outweigh that state.", "The rest of the states lies in shells that aren't named, such as most elements' outer s, or in no orbital, as between the atoms. Most metals' empty p shells aren't projected on, so their neighbours' counts and shares take in part of that weight.", "The empty d shell of Sr is projected on for the shares, and not for the counts.", "The d shells of Sr, Sc and U are wide enough to take in part of the neighbours' states, so their weight in the filled states can be too high.", "The remaining notes are on the crystal's structure and ground state.", "A partly filled 5f shell has several states in r²SCAN, and a calculation can end in one that is up to 0.1 eV per atom above the lowest, with another gap and another ranking of the magnetic orders.", "The ground state's moments on uranium are the spins alone, without the orbital moments that spin–orbit coupling brings. The real moments on uranium, and their order, may be quite different, or they may vanish.", "r²SCAN puts the filled 5f levels of uranium too high and the empty ones too low, so the real gap may be much wider than r²SCAN's.", "With spin–orbit coupling a gap in r²SCAN is usually too narrow, so it needn't be nearer the real one than the gap without.", "r²SCAN can choose the wrong magnetic order, or give one to a crystal that really has none."], "caution": "The crystal's structure or ground state is in some doubt; see the notes after the results.", "values": {"filled_shells": {"Sc 3d": {"electrons_per_atom": 1.6, "centre_eV": null, "lower_mark_eV": null, "upper_mark_eV": -1.3}, "U 6d": {"electrons_per_atom": 2.7, "centre_eV": null, "lower_mark_eV": null, "upper_mark_eV": -1.7}, "U 5f": {"electrons_per_atom": 2.8, "centre_eV": -0.9, "lower_mark_eV": -2.3, "upper_mark_eV": 0.0}, "S 3p": {"electrons_per_atom": 4.8, "centre_eV": -1.93, "lower_mark_eV": -3.3, "upper_mark_eV": -0.7}}, "shares_within_0.3_eV_of_the_valence_band_top_percent": {"U 5f": 99, "S 3p": 1}, "shares_within_0.3_eV_of_the_conduction_band_bottom_percent": {"U 5f": 69, "S 3p": 16, "Sc 3d": 9, "Sr 4d": 2, "U 6d": 1, "the rest": 4}, "shares_of_the_highest_filled_state_percent": {"U 5f": 98, "S 3p": 1}, "shares_of_the_lowest_empty_state_percent": {"U 5f": 72, "S 3p": 11, "Sc 3d": 10, "Sr 4d": 3, "the rest": 4}}, "structure": {"cell": {"a": 6.838, "b": 7.254, "c": 12, "beta": 124.29}, "sites": [["Sr", "4e", 0.2238, 0.0775, 0.7484], ["Sc", "2a", 0, 0, 0], ["U", "2d", 0.5, 0, 0.5], ["S", "4e", 0.1398, 0.1982, 0.4481], ["S", "4e", 0.2534, 0.6961, 0.4477], ["S", "4e", 0.349, 0.0254, 0.2476]], "relaxed_in": "r²SCAN", "starting_structure": "a calculated one from the Alexandria database"}, "ground_state": {"method": "r²SCAN", "program": "our DFT code", "energy_above_hull_meV_per_atom": 0, "magnetic_order": "antiferromagnetic"}, "notes_on_the_results": {"notes": ["Part of Sc 3d lies far down, among the s bands, which pull its lower mark down to −8.9 eV, and can pull its centre too, which comes out at −2.74 eV, so neither is given as a value.", "Part of U 6d lies far down, among the s bands, which pull its lower mark down to −11.8 eV, and can pull its centre too, which comes out at −4.49 eV, so neither is given as a value.", "Energies are from the valence-band top, and states are counted down to −12 eV, or −17 for Sc 3d, U 6d and S 3p. A shell may have gaps between its marks, so its centre is a mean and needn't be a level. Weight in a distant band can pull a mark far out, and the centre too.", "The remaining notes are on the crystal's structure and ground state.", "The ground state's band edges weren't searched for again with spin–orbit coupling, so its gap with that may be too wide."]}, "run_times": {"this_property": ["Our DFT code, r²SCAN single point with density of states, 2 runs (40 atoms, 36 k-points, 200-point k-mesh for the density of states, spin-polarised): 2.9 to 5.7 min each on 16 vCPUs.", "Of these, the runs added for the analysis of the shells (methods run: r²SCAN) used 91 vCPU-minutes.", "Of these, the runs added for the analysis of the band edges (methods run: r²SCAN) used 46 vCPU-minutes.", "A calculation may also rest on runs that weren't added for it."]}}